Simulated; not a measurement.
{"material": "ScIr on N-terminated diamond(111)", "family": "contacts to diamond", "design": {"semiconductor": "diamond", "face": "(111)", "contact": "ScIr", "termination": "N"}, "name": "ScIr on N-terminated diamond(111)", "semiconductor": "diamond", "semiconductor_face": "(111)", "contact": "ScIr", "contact_structure": "relaxed from COD 1537629", "contact_space_group": "Pm-3m", "spin": "none, so any magnetic order is left out", "terminating_element": "N", "segregated_element": null, "method": "Periodic cells of alternating semiconductor and contact, each with two interfaces and its own orientation of the contact, which takes the strain. The learned potential PET-MAD chose each cell's endings and arrangement. Our DFT code then relaxed all but the semiconductor's middle in r²SCAN (PAW, 480 eV). A barrier joins r²SCAN's Fermi level to the bulk's HSE06 band edges through the electrostatic potential in that middle, with spin–orbit coupling in the valence edge. It and the interface energy are means of the cell's two interfaces. The interface energy is against the bulk semiconductor and the strained contact, whose strain energy is the learned potential's, at the chemical potentials given, which are in the middle of any range that is left free, and against the pure element for any added atoms. That with no reservoir has each cell at the potentials that favour it least, of those that the two crystals allow. A relaxation has settled once its forces are under 0.12 eV/Å and the next step promises under 0.03 eV, or once they are under 0.35 eV/Å and two steps have gained under 0.03 eV.", "check_against_measurements": {"summary": "This method failed its comparison with measurements on such contacts. Against published hole barriers of 38 contacts on bare or terminated diamond, it was 0.62 eV off (root mean square), and 0.31 eV too high on average. The difference between two contacts or terminations was 0.66 eV off, which ties with the 0.67 eV of predicting none. Compounds and interface energies are unchecked. That comparison came before terminated faces were made to keep their order, and a rerun of most of those cases was no better. The calculated gap is 5.30 eV, against a measured 5.47 (as quoted by Baumann and Nemanich, Journal of Applied Physics 83, 2072, 1998). So these values are this method's, and aren't known to be a real contact's.", "properties": {}}, "notes": ["with one cell, the barrier is that of the arrangement found, and another search could give a different one", "every interface is clean and at 0 K; the search lets the outer 3 to 4 Å of each crystal mix, which for a reactive metal can take up most or all of the contact, as that may be only 11 Å thick", "the search is short and can miss the lowest arrangement, and the barriers have no image lowering or band bending", "the k-mesh is shifted to leave out the zone's centre, so states at a band's very edge aren't sampled; a negative barrier means that the Fermi level lies in the band, and its size is rough", "VASP supplied the band edges' small steps from the k-mesh to the true extrema, and the spin–orbit shift", "each face has one terminating atom for each of its outer atoms, and the search favoured arrangements that keep that layer on it under the contact"], "caution": "Some of these results are doubtful; see the notes after them.", "electron_barrier_eV": 1.5, "hole_barrier_eV": 3.79, "hse06_band_gap_eV": 5.3, "interface_energy_J_per_m2": 3.57, "interface_energy_with_no_reservoir_J_per_m2": 4.49, "values_are": "means over the cells", "cells_without_a_result": 0, "barrier_standard_error_eV": 0.19, "barrier_standard_error_is": "from the difference between a cell's two interfaces", "chemical_potentials_against_the_elements_eV": {"C": 0.0, "Sc": -1.14, "Ir": -1.14}, "cells": [{"contact_face": "(100)", "contact_strains_percent": [-0.2, -4.0], "area_angstrom2": 49.4, "formula": "C162Ir20N18Sc25", "electron_barrier_eV": 1.5, "hole_barrier_eV": 3.79, "interface_energy_J_per_m2": 3.57, "rough_electron_barriers_at_the_semiconductors_upper_and_lower_faces_from_the_field_in_its_middle_eV": [1.7, 1.31], "k_mesh": [6, 2, 1], "largest_force_eV_per_angstrom": 2.053, "relaxation_settled": false, "thickest_mixed_layer_angstrom": 0.0, "contact_atoms": 45, "contact_atoms_over_3.6_angstrom_from_the_semiconductors": 35, "structure_from_the_learned_potential": {"lattice_angstrom": [[0.0, 4.361, 0.0], [-11.33, -2.18, 0.0], [-1.194, 1.09, 36.708]], "species": ["Ir", "Ir", "Ir", "Ir", "Ir", "Sc", "Sc", "Sc", "Sc", "Sc", "N", "N", "N", "N", "N", "N", "N", "N", "N", "C", "C", "C", "C", "C", "C", "C", "C", "C", "C", "C", "C", "C", "C", "C", "C", "C", "C", "C", "C", "C", "C", "C", "C", "C", "C", "C", "C", "C", "C", "C", "C", "C", "C", "C", "C", "C", "C", "C", "C", "C", "C", "C", "C", "C", "C", "C", "C", "C", "C", "C", "C", "C", "C", "C", "C", "C", "C", "C", "C", "C", "C", "C", "C", "C", "C", "C", "C", "C", "C", "C", "C", "C", "C", "C", "C", "C", "C", "C", "C", "C", "C", "C", "C", "C", "C", "C", "C", "C", "C", "C", "C", "C", "C", "C", "C", "C", "C", "C", "C", "C", "C", "C", "C", "C", "C", "C", "C", "C", "C", "C", "C", "C", "C", "C", "C", "C", "C", "C", "C", "C", "C", "C", "C", "C", "C", "C", "C", "C", "C", "C", "C", "C", "C", "C", "C", "C", "C", "C", "C", "C", "C", "C", "C", "C", "C", "C", "C", "C", "C", "C", "C", "C", "C", "C", "C", "C", "C", "C", "C", "C", "C", "N", "N", "N", "N", "N", "N", "N", "N", "N", "Sc", "Sc", "Sc", "Sc", "Sc", "Ir", "Ir", "Ir", "Ir", "Ir", "Sc", "Sc", "Sc", "Sc", "Sc", "Ir", "Ir", "Ir", "Ir", "Ir", "Sc", "Sc", "Sc", "Sc", "Sc", "Ir", "Ir", "Ir", "Ir", "Ir", "Sc", "Sc", "Sc", "Sc", "Sc"], "cartesian_positions_angstrom": [[-0.469, 3.924, -12.343], [-9.535, -0.435, -12.345], [-7.273, 1.75, -12.336], [-2.733, 1.75, -12.335], [-5.003, -0.442, -12.329], [-2.735, -0.439, -10.837], [-7.27, -0.438, -10.835], [-9.539, 1.746, -10.815], [-0.467, 1.746, -10.812], [-5.004, 1.738, -10.802], [-8.808, 0.733, -8.478], [-7.553, -1.439, -8.473], [-2.516, 2.921, -8.476], [-3.778, 0.718, -8.478], [-1.254, 0.733, -8.487], [-11.326, 0.71, -8.474], [-10.074, -1.461, -8.472], [-5.038, 2.883, -8.476], [-6.286, 0.716, -8.487], [-2.514, 1.461, -7.944], [-1.256, 3.637, -7.932], [-7.544, 1.46, -7.937], [-8.811, -0.724, -7.928], [-3.783, 3.625, -7.927], [-6.288, -0.731, -7.93], [-10.072, 1.451, -7.927], [-5.035, 1.446, -7.929], [-11.328, -0.731, -7.926], [-2.518, 1.456, -6.423], [-1.253, 3.639, -6.419], [-7.558, 1.453, -6.418], [-8.816, -0.724, -6.417], [-3.781, 3.634, -6.411], [-6.3, -0.727, -6.415], [-10.069, 1.455, -6.413], [-5.04, 1.449, -6.42], [-11.326, -0.725, -6.418], [-2.515, -0.004, -5.91], [-8.812, 2.185, -5.911], [-1.254, 2.183, -5.913], [-7.56, 0.0, -5.91], [-6.3, 2.177, -5.912], [-3.78, 2.175, -5.905], [-11.328, 2.186, -5.912], [-10.069, 0.004, -5.913], [-5.041, 0.003, -5.906], [-2.518, -0.002, -4.362], [-8.812, 2.185, -4.363], [-1.261, 2.181, -4.363], [-7.557, 0.004, -4.363], [-6.292, 2.181, -4.362], [0.001, 0.002, -4.363], [-10.074, 0.004, -4.366], [-3.777, 2.181, -4.354], [-5.035, 0.002, -4.358], [-5.036, 2.911, -3.847], [-2.516, 2.907, -3.85], [-3.773, 0.725, -3.849], [-0.003, 2.91, -3.851], [-1.262, 0.726, -3.852], [-8.814, 0.732, -3.854], [-10.07, -1.449, -3.851], [-6.298, 0.727, -3.852], [-7.552, -1.451, -3.854], [-5.036, 2.907, -2.313], [-2.518, 2.907, -2.313], [-3.777, 0.727, -2.313], [0.0, 2.907, -2.313], [-1.259, 0.727, -2.313], [-8.812, 0.727, -2.313], [-10.071, -1.454, -2.313], [-6.294, 0.727, -2.313], [-7.553, -1.454, -2.313], [-3.777, -0.727, -1.799], [-1.259, 3.634, -1.799], [-2.518, 1.454, -1.799], [-10.071, 1.454, -1.799], [0.0, 1.454, -1.799], [-7.553, 1.454, -1.799], [-8.812, -0.727, -1.799], [-5.036, 1.454, -1.799], [-6.294, -0.727, -1.799], [-3.777, -0.727, -0.257], [-1.259, 3.634, -0.257], [-2.518, 1.454, -0.257], [-10.071, 1.454, -0.257], [0.0, 1.454, -0.257], [-7.553, 1.454, -0.257], [-8.812, -0.727, -0.257], [-5.036, 1.454, -0.257], [-6.294, -0.727, -0.257], [-2.518, 0.0, 0.257], [0.0, 4.361, 0.257], [-1.259, 2.18, 0.257], [-8.812, 2.18, 0.257], [-10.071, 0.0, 0.257], [-6.294, 2.18, 0.257], [-7.553, 0.0, 0.257], [-3.777, 2.18, 0.257], [-5.036, 0.0, 0.257], [-2.518, 0.0, 1.799], [0.0, 4.361, 1.799], [-1.259, 2.18, 1.799], [-8.812, 2.18, 1.799], [-10.071, 0.0, 1.799], [-6.294, 2.18, 1.799], [-7.553, 0.0, 1.799], [-3.777, 2.18, 1.799], [-5.036, 0.0, 1.799], [-1.259, 0.727, 2.313], [-10.071, -1.454, 2.313], [0.0, 2.907, 2.313], [-7.553, -1.454, 2.313], [-8.812, 0.727, 2.313], [-5.036, 2.907, 2.313], [-6.294, 0.727, 2.313], [-2.518, 2.907, 2.313], [-3.777, 0.727, 2.313], [-1.244, 0.724, 3.852], [-10.072, -1.458, 3.867], [0.004, 2.908, 3.864], [-7.566, -1.453, 3.853], [-8.826, 0.725, 3.86], [-5.034, 2.908, 3.838], [-6.303, 0.723, 3.835], [-2.504, 2.904, 3.847], [-3.768, 0.727, 3.829], [-5.039, 1.447, 4.338], [-2.504, 1.447, 4.354], [-6.302, -0.732, 4.354], [-7.565, 1.451, 4.365], [-3.764, -0.726, 4.345], [-1.245, 3.636, 4.37], [-8.826, -0.724, 4.383], [-11.318, -0.723, 4.373], [-10.077, 1.453, 4.383], [-5.037, 1.45, 5.86], [-2.515, 1.448, 5.882], [-3.769, -0.725, 5.876], [-6.302, -0.729, 5.886], [-7.554, 1.45, 5.907], [-1.246, 3.633, 5.922], [-8.826, -0.728, 5.943], [-11.324, -0.715, 5.935], [-10.086, 1.461, 5.952], [-3.782, 2.173, 6.355], [-5.036, -0.005, 6.371], [-6.289, 2.176, 6.382], [-2.5, 0.003, 6.414], [-1.262, 2.17, 6.418], [-7.559, -0.0, 6.416], [-8.813, 2.175, 6.441], [-11.331, -2.159, 6.479], [-10.082, 0.013, 6.496], [-3.79, 2.172, 7.861], [-5.031, -0.014, 7.889], [-6.271, 2.18, 7.912], [-1.287, 2.181, 7.943], [-2.511, 0.004, 7.962], [-7.541, 0.001, 7.95], [-8.798, 2.182, 7.988], [-0.013, 0.013, 8.08], [-10.107, 0.003, 8.124], [-2.569, 2.877, 8.375], [-3.794, 0.719, 8.389], [-5.015, 2.9, 8.389], [-6.264, 0.724, 8.42], [-7.511, 2.907, 8.45], [-8.791, 0.734, 8.521], [-1.253, 0.764, 8.557], [-0.137, 2.947, 8.587], [-10.036, -1.465, 8.62], [-2.556, 2.8, 9.852], [-3.802, 0.722, 9.888], [-4.962, 2.922, 9.903], [-6.191, 0.752, 9.943], [-7.398, -1.426, 9.966], [-8.654, 0.748, 10.046], [-9.795, -1.574, 10.16], [-0.965, 3.03, 10.175], [-1.323, 0.909, 10.224], [-3.751, -0.711, 10.416], [-4.997, 1.45, 10.437], [-6.152, -0.725, 10.452], [-2.732, 1.459, 10.457], [-7.338, 1.459, 10.495], [-8.542, -0.709, 10.548], [-9.609, 1.491, 10.732], [-0.634, 1.927, 10.898], [-0.943, 4.158, 10.951], [-10.676, -1.516, 12.129], [-3.863, 0.667, 12.615], [-8.557, 0.689, 12.618], [-6.245, 2.804, 12.702], [-1.532, 2.869, 12.696], [-3.95, 2.836, 14.2], [-6.189, 0.631, 14.208], [-8.453, -1.526, 14.226], [-10.707, 0.657, 14.244], [-1.696, 0.677, 14.29], [-10.727, -1.523, 15.877], [-8.466, 0.655, 15.936], [-3.924, 0.656, 15.95], [-1.654, 2.842, 15.949], [-6.201, 2.829, 15.957], [-10.722, 0.658, 17.592], [-8.464, -1.524, 17.594], [-3.927, 2.837, 17.602], [-1.656, 0.66, 17.607], [-6.196, 0.654, 17.598], [-10.724, -1.525, 19.234], [-8.461, 0.655, 19.246], [-3.926, 0.655, 19.253], [-1.659, 2.837, 19.249], [-6.196, 2.834, 19.254], [-10.724, 0.657, 20.928], [-8.459, -1.524, 20.93], [-3.928, 2.837, 20.932], [-1.66, 0.657, 20.932], [-6.194, 0.656, 20.931], [-10.726, -1.524, 22.549], [-8.461, 0.656, 22.551], [-3.929, 0.656, 22.554], [-1.662, 2.837, 22.553], [-6.196, 2.836, 22.559]]}, "structure_relaxed_in_r2scan": {"lattice_angstrom": [[0.0, 4.361, 0.0], [-11.33, -2.18, 0.0], [-1.155, 1.108, 36.845]], "species": ["Ir", "Ir", "Ir", "Ir", "Ir", "Sc", "Sc", "Sc", "Sc", "Sc", "N", "N", "N", "N", "N", "N", "N", "N", "N", "C", "C", "C", "C", "C", "C", "C", "C", "C", "C", "C", "C", "C", "C", "C", "C", "C", "C", "C", "C", "C", "C", "C", "C", "C", "C", "C", "C", "C", "C", "C", "C", "C", "C", "C", "C", "C", "C", "C", "C", "C", "C", "C", "C", "C", "C", "C", "C", "C", "C", "C", "C", "C", "C", "C", "C", "C", "C", "C", "C", "C", "C", "C", "C", "C", "C", "C", "C", "C", "C", "C", "C", "C", "C", "C", "C", "C", "C", "C", "C", "C", "C", "C", "C", "C", "C", "C", "C", "C", "C", "C", "C", "C", "C", "C", "C", "C", "C", "C", "C", "C", "C", "C", "C", "C", "C", "C", "C", "C", "C", "C", "C", "C", "C", "C", "C", "C", "C", "C", "C", "C", "C", "C", "C", "C", "C", "C", "C", "C", "C", "C", "C", "C", "C", "C", "C", "C", "C", "C", "C", "C", "C", "C", "C", "C", "C", "C", "C", "C", "C", "C", "C", "C", "C", "C", "C", "C", "C", "C", "C", "C", "C", "N", "N", "N", "N", "N", "N", "N", "N", "N", "Sc", "Sc", "Sc", "Sc", "Sc", "Ir", "Ir", "Ir", "Ir", "Ir", "Sc", "Sc", "Sc", "Sc", "Sc", "Ir", "Ir", "Ir", "Ir", "Ir", "Sc", "Sc", "Sc", "Sc", "Sc", "Ir", "Ir", "Ir", "Ir", "Ir", "Sc", "Sc", "Sc", "Sc", "Sc"], "cartesian_positions_angstrom": [[-0.478, 3.925, -12.4], [-9.545, -0.434, -12.4], [-7.281, 1.753, -12.402], [-2.743, 1.749, -12.403], [-5.01, -0.441, -12.404], [-2.743, -0.444, -10.92], [-7.28, -0.437, -10.924], [-9.546, 1.747, -10.889], [-0.478, 1.744, -10.89], [-5.01, 1.744, -10.909], [-8.728, 0.821, -8.503], [-7.518, -1.384, -8.465], [-2.576, 2.896, -8.448], [-3.814, 0.654, -8.465], [-1.331, 0.774, -8.497], [-11.526, 0.636, -8.513], [-9.921, -1.489, -8.519], [-5.014, 2.818, -8.466], [-6.272, 0.695, -8.454], [-2.496, 1.443, -7.951], [-1.305, 3.496, -7.953], [-7.564, 1.467, -7.949], [-8.765, -0.777, -7.962], [-3.794, 3.604, -7.929], [-6.335, -0.666, -7.921], [-9.851, 1.589, -7.973], [-5.027, 1.415, -7.93], [-11.525, -0.642, -7.97], [-2.519, 1.441, -6.417], [-1.269, 3.609, -6.427], [-7.545, 1.467, -6.416], [-8.803, -0.726, -6.431], [-3.788, 3.621, -6.404], [-6.29, -0.722, -6.403], [-10.038, 1.473, -6.456], [-5.03, 1.436, -6.403], [-11.368, -0.718, -6.45], [-2.522, -0.01, -5.91], [-8.805, 2.19, -5.899], [-1.269, 2.176, -5.891], [-7.55, 0.009, -5.909], [-6.283, 2.179, -5.899], [-3.777, 2.169, -5.902], [-11.325, 2.178, -5.95], [-10.08, 0.002, -5.95], [-5.034, -0.009, -5.886], [-2.512, -0.004, -4.365], [-8.808, 2.181, -4.359], [-1.257, 2.183, -4.354], [-7.559, 0.004, -4.365], [-6.3, 2.181, -4.356], [0.003, -0.002, -4.388], [-10.073, -0.003, -4.388], [-3.777, 2.172, -4.359], [-5.039, -0.009, -4.351], [-5.037, 2.899, -3.85], [-2.517, 2.903, -3.85], [-3.776, 0.718, -3.854], [0.007, 2.909, -3.86], [-1.253, 0.728, -3.858], [-8.817, 0.727, -3.856], [-10.069, -1.456, -3.862], [-6.298, 0.725, -3.853], [-7.559, -1.449, -3.848], [-5.036, 2.907, -2.313], [-2.518, 2.907, -2.313], [-3.777, 0.727, -2.313], [0.0, 2.907, -2.313], [-1.259, 0.727, -2.313], [-8.812, 0.727, -2.313], [-10.071, -1.454, -2.313], [-6.294, 0.727, -2.313], [-7.553, -1.454, -2.313], [-3.777, -0.727, -1.799], [-1.259, 3.634, -1.799], [-2.518, 1.454, -1.799], [-10.071, 1.454, -1.799], [0.0, 1.454, -1.799], [-7.553, 1.454, -1.799], [-8.812, -0.727, -1.799], [-5.036, 1.454, -1.799], [-6.294, -0.727, -1.799], [-3.777, -0.727, -0.257], [-1.259, 3.634, -0.257], [-2.518, 1.454, -0.257], [-10.071, 1.454, -0.257], [0.0, 1.454, -0.257], [-7.553, 1.454, -0.257], [-8.812, -0.727, -0.257], [-5.036, 1.454, -0.257], [-6.294, -0.727, -0.257], [-2.518, 0.0, 0.257], [0.0, 4.361, 0.257], [-1.259, 2.18, 0.257], [-8.812, 2.18, 0.257], [-10.071, 0.0, 0.257], [-6.294, 2.18, 0.257], [-7.553, 0.0, 0.257], [-3.777, 2.18, 0.257], [-5.036, 0.0, 0.257], [-2.518, 0.0, 1.799], [0.0, 4.361, 1.799], [-1.259, 2.18, 1.799], [-8.812, 2.18, 1.799], [-10.071, 0.0, 1.799], [-6.294, 2.18, 1.799], [-7.553, 0.0, 1.799], [-3.777, 2.18, 1.799], [-5.036, 0.0, 1.799], [-1.259, 0.727, 2.313], [-10.071, -1.454, 2.313], [0.0, 2.907, 2.313], [-7.553, -1.454, 2.313], [-8.812, 0.727, 2.313], [-5.036, 2.907, 2.313], [-6.294, 0.727, 2.313], [-2.518, 2.907, 2.313], [-3.777, 0.727, 2.313], [-1.253, 0.728, 3.86], [-10.082, -1.458, 3.866], [-0.001, 2.912, 3.861], [-7.56, -1.449, 3.856], [-8.819, 0.72, 3.865], [-5.032, 2.903, 3.845], [-6.297, 0.73, 3.847], [-2.507, 2.903, 3.851], [-3.774, 0.721, 3.844], [-5.036, 1.45, 4.352], [-2.512, 1.45, 4.362], [-6.296, -0.726, 4.35], [-7.565, 1.457, 4.36], [-3.764, -0.732, 4.359], [-1.251, 3.636, 4.38], [-8.829, -0.732, 4.381], [-11.326, -0.719, 4.385], [-10.075, 1.447, 4.383], [-5.044, 1.455, 5.872], [-2.503, 1.455, 5.892], [-3.776, -0.738, 5.89], [-6.306, -0.732, 5.881], [-7.569, 1.452, 5.904], [-1.232, 3.652, 5.933], [-8.824, -0.705, 5.942], [-11.328, -0.734, 5.948], [-10.062, 1.435, 5.953], [-3.78, 2.162, 6.368], [-5.043, -0.005, 6.363], [-6.303, 2.176, 6.389], [-2.504, 0.002, 6.402], [-1.25, 2.187, 6.419], [-7.553, 0.003, 6.431], [-8.819, 2.199, 6.442], [-11.294, -2.176, 6.486], [-10.093, -0.007, 6.513], [-3.795, 2.165, 7.873], [-5.023, -0.007, 7.883], [-6.277, 2.178, 7.918], [-1.281, 2.2, 7.95], [-2.504, -0.004, 7.951], [-7.557, 0.016, 7.967], [-8.788, 2.197, 7.997], [-0.045, 0.023, 8.089], [-10.106, -0.014, 8.146], [-2.574, 2.875, 8.382], [-3.778, 0.713, 8.39], [-5.02, 2.901, 8.398], [-6.264, 0.72, 8.419], [-7.501, 2.919, 8.459], [-8.805, 0.752, 8.532], [-1.275, 0.786, 8.572], [-0.122, 2.956, 8.589], [-10.05, -1.493, 8.624], [-2.58, 2.792, 9.86], [-3.81, 0.73, 9.891], [-4.954, 2.903, 9.921], [-6.224, 0.757, 9.945], [-7.391, -1.389, 9.98], [-8.627, 0.75, 10.058], [-9.78, -1.554, 10.179], [-0.985, 3.028, 10.207], [-1.315, 0.908, 10.267], [-3.756, -0.704, 10.418], [-5.02, 1.419, 10.434], [-6.126, -0.73, 10.456], [-2.73, 1.451, 10.453], [-7.343, 1.48, 10.496], [-8.524, -0.696, 10.549], [-9.597, 1.487, 10.726], [-0.653, 1.936, 10.929], [-0.964, 4.148, 10.981], [-10.678, -1.521, 12.19], [-3.836, 0.685, 12.766], [-8.53, 0.712, 12.707], [-6.207, 2.846, 12.826], [-1.517, 2.867, 12.787], [-3.913, 2.856, 14.32], [-6.162, 0.661, 14.321], [-8.434, -1.505, 14.304], [-10.681, 0.673, 14.305], [-1.659, 0.685, 14.37], [-10.699, -1.506, 15.979], [-8.445, 0.676, 16.029], [-3.893, 0.676, 16.059], [-1.622, 2.857, 16.053], [-6.176, 2.852, 16.064], [-10.695, 0.675, 17.69], [-8.442, -1.504, 17.691], [-3.899, 2.855, 17.704], [-1.623, 0.675, 17.706], [-6.172, 0.674, 17.699], [-10.698, -1.506, 19.349], [-8.438, 0.675, 19.352], [-3.897, 0.674, 19.362], [-1.629, 2.855, 19.361], [-6.17, 2.855, 19.362], [-10.698, 0.675, 21.042], [-8.434, -1.505, 21.041], [-3.9, 2.855, 21.044], [-1.633, 0.675, 21.046], [-6.167, 0.674, 21.042], [-10.699, -1.504, 22.664], [-8.435, 0.677, 22.658], [-3.899, 0.676, 22.661], [-1.633, 2.856, 22.665], [-6.168, 2.854, 22.662]]}}], "notes_on_the_results": {"notes": ["the relaxation of cell 1 stopped before it had settled, so those values aren't a fully relaxed interface's", "the search could add or remove atoms at the chemical potentials given, as if from a reservoir, and the interface energy includes what that gained; had the two crystals been their only source, with pure elements left over, the same cells would give 4.49 J/m², or less if those elements reacted in turn"]}, "run_times": ["structure search with the learned potential PET-MAD, 4 runs (146 to 225 atoms): 953 to 1,733 s each on 16 vCPUs (AMD EPYC).", "r²SCAN relaxation in our DFT code (225 atoms): 1,285 s on 16 vCPUs (Intel Xeon).", "r²SCAN single point in our DFT code (225 atoms): 668 s on 16 vCPUs (Intel Xeon)."]}